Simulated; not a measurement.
{"formula": "CaGaSn", "space_group": "P3m1", "property": "orbital make-up of the electronic states", "method": {"name": "r²SCAN, with Löwdin's projections of the states", "program": "our DFT code", "known_error": "In our tests on 61 crystals, our DFT code and VASP agreed within 0.05 eV on a centre and 1 point on a share nine times in ten, but another choice of orbitals often changes a share by 10 to 60% of itself, and typically moves a centre by 0.1 eV, or by 0.3 for an early metal's d and 0.7 for a metal's p."}, "notes": ["Our DFT code projects the states on free atoms' orbitals, made orthogonal by Löwdin's method, and our own script averages over energy, so counts and shares are approximate.", "A shell's centre is the mean energy of the middle 80% of its filled states, over all its element's atoms, and its marks are the means around their 10% and 90% points. Its count includes its share of the bonds, so a formally empty shell has one too.", "Energies are from the Fermi level, and states are counted down to −17 eV. A shell may have gaps between its marks, so its centre is a mean and needn't be a level. Weight in a distant band can pull a mark far out, and the centre too.", "Densities of states are of both spins, and are converged to about 5%, except beside narrow peaks and in dips. Those at the Fermi level are averaged over about 0.1 eV, so beside a steep edge they take in its tail.", "The rest of the states lies in shells that aren't named, such as most elements' outer s, or in no orbital, as between the atoms. Most metals' empty p shells aren't projected on, so their neighbours' counts and shares take in part of that weight.", "The empty d shell of Ca is projected on for the shares, and not for the counts.", "The d shell of Ca is wide enough to take in part of the neighbours' states, so its weight at the Fermi level can be too high.", "These states are calculated without spin–orbit coupling, which would split Sn 5p."], "caution": "The crystal's structure or ground state is in some doubt; see the notes after the results.", "values": {"filled_shells": {"Ga 4s": {"electrons_per_atom": 1.3, "centre_eV": -6.71, "lower_mark_eV": -9.6, "upper_mark_eV": -2.6}, "Ga 4p": {"electrons_per_atom": 2.5, "centre_eV": -2.95, "lower_mark_eV": -7.9, "upper_mark_eV": -0.8}, "Sn 5s": {"electrons_per_atom": 1.4, "centre_eV": -7.85, "lower_mark_eV": -9.8, "upper_mark_eV": -3.7}, "Sn 5p": {"electrons_per_atom": 3.2, "centre_eV": -2.82, "lower_mark_eV": -6.6, "upper_mark_eV": -1.0}}, "states_at_the_fermi_level_per_eV_per_atom": 0.34, "mean_states_per_eV_per_atom_in_ranges_from_the_fermi_level": {"−1.5 to 0 eV": 0.35, "−0.3 to 0 eV": 0.28, "0 to 0.3 eV": 0.41, "0 to 1.5 eV": 0.36}, "shares_at_the_fermi_level_percent": {"Ca 3d": 39, "Sn 5p": 25, "Ga 4p": 25, "Ga 4s": 4, "Sn 5s": 1, "the rest": 5}, "states_at_the_fermi_level_per_eV_per_atom_of_its_element": {"Ca 3d": 0.39, "Ga 4s": 0.042, "Ga 4p": 0.25, "Sn 5s": 0.014, "Sn 5p": 0.26}}, "structure": {"cell": {"a": 4.433, "c": 4.596}, "sites": [["Ca", "1a", 0, 0, 0], ["Ga", "1b", "1/3", "2/3", 0.3873], ["Sn", "1c", "2/3", "1/3", 0.5527]], "relaxed_in": "r²SCAN", "starting_structure": "a calculated one from the Alexandria database"}, "ground_state": {"method": "r²SCAN", "program": "our DFT code", "energy_above_hull_meV_per_atom": 66, "magnetic_order": "none"}, "notes_on_the_results": {"notes": ["Within 1.5 eV of the Fermi level the density of states, per eV and atom and averaged over about 0.1 eV, is highest (0.67) at the lower end of that range. Within 1.5 eV of the Fermi level it is lowest (0.23) at +0.80 eV.", "The remaining notes are on the crystal's structure and ground state.", "The crystal lies 66 meV per atom above another structure of this formula, one from the Materials Project in space group P6_3/mmc."]}, "run_times": {"this_property": ["Our DFT code, r²SCAN single point with density of states, 2 runs (3 atoms, 648 k-points, 4,046-point k-mesh for the density of states): 24 to 26 s each on 4 vCPUs (AMD EPYC).", "Of these, the runs added for the analysis of the shells (methods run: r²SCAN) used 96 vCPU-seconds.", "Of these, the runs added for the analysis of the Fermi level (methods run: r²SCAN) used 1.7 vCPU-minutes.", "A calculation may also rest on runs that weren't added for it."]}}